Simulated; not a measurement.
{"formula": "Sb4(P2Se6)3", "space_group": "P2_1/c", "property": "band gap under pressure", "method": {"name": "r²SCAN+rVV10, from cells of slightly less and more volume with the shape and atoms relaxed, at 0 K", "program": "dft", "known_error": "In our tests of r²SCAN on nine mostly stiff crystals without moments, the gap's dE/d ln V was on average 1.0 eV from the measured one and its dE/dP 7 meV per GPa, though a soft crystal's error per GPa can be many times that."}, "notes": ["Its molecules, chains or layers are only weakly bound to one another, so the modulus, and any slope per GPa, is rough.", "The slopes leave out spin–orbit coupling, which can change them.", "The remaining notes are on the crystal's structure and ground state.", "The gap in r²SCAN+rVV10 is typically 20 to 30% too narrow, by our tests."], "structure": {"cell": {"a": 9.553, "b": 7.49, "c": 22.884, "beta": 113.64}, "sites": [["Sb", "4e", 0.0531, 0.0906, 0.343], ["Sb", "4e", 0.3896, 0.2129, 0.6422], ["P", "4e", 0.0752, 0.0704, 0.1439], ["P", "4e", 0.2472, 0.6491, 0.6856], ["P", "4e", 0.4229, 0.5477, 0.9513], ["Se", "4e", 0.1255, 0.1526, 0.0608], ["Se", "4e", 0.1483, 0.0537, 0.8811], ["Se", "4e", 0.1491, 0.2258, 0.7176], ["Se", "4e", 0.1578, 0.6498, 0.1077], ["Se", "4e", 0.1985, 0.5766, 0.9575], ["Se", "4e", 0.2242, 0.7487, 0.2698], ["Se", "4e", 0.4327, 0.1423, 0.3829], ["Se", "4e", 0.4739, 0.5356, 0.7025], ["Se", "4e", 0.4823, 0.1834, 0.053]], "relaxed_in": "r²SCAN+rVV10", "starting_structure": "a calculated one from the Materials Project"}, "values": {"gap_slope_with_pressure_meV_per_GPa": -91.0, "gap_slope_with_log_volume_eV": 1.95, "least_direct_gap_slope_with_log_volume_eV": 2.25, "hydrostatic_bulk_modulus_GPa": 21.4}, "ground_state": {"method": "r²SCAN+rVV10", "program": "dft", "energy_above_hull_meV_per_atom": 0, "band_gap_eV": 1.65, "band_gap_with_spin_orbit_eV": 1.61, "magnetic_order": "none"}, "notes_on_the_results": {"notes": ["With 2% less and more volume (steps of 0.02 in ln V), and the shape and atoms relaxed, the pressure changes by +0.45 and −0.40 GPa, which is a bulk modulus of 21.4 GPa. Each 1% of volume changes a by 0.16%, b by 0.33% and c by 0.50%, and the angles too.", "The r²SCAN+rVV10 gap changes by −39 meV when squeezed and by +38 meV when stretched, so dE/d ln V is 1.95 eV and dE/dP is −91.0 meV per GPa.", "The least direct gap changes by −46 meV when squeezed and by +44 meV when stretched, so its dE/d ln V is 2.25 eV and its dE/dP is −105.3 meV per GPa."]}, "run_times": {"this_property": ["r²SCAN+rVV10 relaxation in a fixed cell, 7 runs (56 atoms, 32 k-points): from 2.1 min (4 steps) to 5.4 min (6 steps) on 16 vCPUs (Intel Xeon), summing to 23 min.", "r²SCAN+rVV10 single point with band energies, 3 runs (56 atoms, 9 k-points): from 37 s to 60 s (both of those: bands at 22 k-points) on 16 vCPUs (Intel Xeon), summing to 2.6 min.", "Together these used 6.9 vCPU-hours."]}}